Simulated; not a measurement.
{"film": "MoSi2", "face": "tetragonal MoSi₂(110)", "precursor": "Mo(PF3)6", "co_reactants": ["SiH3Cl"], "about": "A calculated cycle of thermal atomic layer deposition (ALD), in growth on one face of the film itself, so it says nothing of nucleation on another material. Its values are calculated, and use a measurement only where they say so. The precursor and the process may never have been tried, and volatility wasn't calculated. * marks an adsorbed species, (g) a gas and (s) a solid. Formulas show which atoms are joined, and no multiple bonds.", "caveat": "In rev-vdW-DF2's tests of this slab with Cl, CO and an adatom, a finer k-mesh than the energies' moved an energy of adsorption by up to 0.005 eV (0.2%), a wider cell (where the site was the same) by 0.007 eV (0.3%), and more held layers by 0.04 eV (2.1%), where the percentages are of those energies' mean size. The film is taken to be this form of the crystal, though it may grow in another, or be amorphous.", "series": ["Thermal ALD on tetragonal MoSi₂(110) with SiH3Cl, in which the metal's precursor changes", "Thermal ALD on tetragonal MoSi₂(110) from Mo(PF3)6, in which the co-reactant changes", "Thermal ALD from Mo(PF3)6 and SiH3Cl, in which the film or its face changes"], "conditions": "Mo(PF3)6 at 10 Pa for 2 s, then SiH3Cl at 100 Pa for 10 s, each followed by 5 s in vacuum.", "method": {"slab": "The slab was cut from the crystal at rev-vdW-DF2's lattice (a = 3.215, c = 7.867 Å), and is 6.8 Å thick, with its lowest 50% of atoms held and Mo and Si outermost. In rev-vdW-DF2 its surface energy is 8% above that of the lowest face that was tried, (112), at chemical potentials midway between those of the film's equilibria with its two neighbouring solids.", "dft": "Plane-wave PAW DFT in our DFT code. Each adsorbed fragment and each step was calculated alone on a slab about 11 to 14 Å wide. Learned potentials proposed poses and paths, and rev-vdW-DF2 gave the structures and the adsorbates' harmonic vibrations. r²SCAN+rVV10, optB88-vdW and RPBE are single points on those. optB88-vdW is close kin to rev-vdW-DF2, so their agreement shows little. RPBE has no dispersion, and can leave a molecule unbound on those structures, which acts as a false barrier to its landing, so its kinetics means little for bulky precursors.", "network": "The steps were listed by rule: the loss of each ligand, the scissions of small fragments, chosen transfers of H and of ligands, and the ways to volatile products. A step outside that list may be faster. A metal complex or silane that any of our cycles doses is taken only in the pose in which it lands, even where a step makes it on the face. Some have a form that is lower by 0.2 to about 2 eV, so such a step can be far too slow.", "rates": "Harmonic transition-state theory, on the adsorbates' own modes less a saddle's lowest, with those under 50 cm⁻¹ raised to that, and ideal gases with their full entropy. There's no tunnelling, and equivalent paths count once. Diffusion and a molecule's landing in its adsorbed state are assumed to have no barrier. An atom joins or leaves a solid, with no barrier, as a bare adatom. On a flat face a lone one usually lies well above the solid, so the last ligand may leave more easily at a real step or island. A metal atom can also do so with one of the face's O, as at a kink, and in a further run with one halogen. Either can give etching, which may or may not be real. Where DFT's layers of a compound film's own elements, or of Al or Zn, gather into islands, atoms also pass straight between those and the solids, which can speed etching as well as growth, though a step's values are a lone adatom's. Other atoms first have to leave theirs.", "simulation": "Our own mean-field rate equations, with 15 sites a nm² and nothing fitted to measurements, ran from the clean face for up to 100 cycles. Residues can go on building up for thousands, so even a growth that isn't marked as still changing may later fall, or stop. By-products never return, one with a metal, Si or B but no C or H leaves no faster than its vapour pressure in that functional allows (where it isn't also a reactant, and the calculated solids and 100 Pa of O2 can make it up; RPBE's is often many powers of ten above the others', and can give false etching), and the face keeps its structure. In a cycle, residues stay on top and block the face, and a solid that their chemical potentials favour is only noted. The precursor was also run by itself, on the steps that all its cycles on this face share, and once more with its metal's carbides, nitrides, oxides and phosphides free to grow and one atomic layer of the film within reach. Any carbon of its own can also become graphite, with no barrier, in a third such run, and in no other. In those three its own O, and its N except on a nitride, are crowded as its other fragments are. No other solid has a surface of its own, so the model can miss the growth of an oxide that ends a real window. The cycles ended sooner only where they repeated exactly, or were very slow to integrate. Any others are marked as still changing if their deposit varied by over 5% plus 0.005 atoms a nm² in the last 30, unless they swing. A swing's mean can depend on the time steps. The metal and each calculated compound of the film's two elements can grow, with no barrier to nucleation or to mixing, though a bare metal atom reaches a compound only through its pure solid, and one atomic layer of the earlier film can react in each cycle, or in the whole of a reactant's run by itself. Many windows rest on that depth. Si or B that nothing takes up stays adsorbed, so its dose limits itself by assumption. Bare foreign adatoms that are under 1e-20 a site name no solid, unless the face also holds islands of them, or bare carbon chains.", "crowding": "A fragment's binding weakens as in DFT's layers of it, or of one with the same two or more atoms other than H, and steeply beyond the densest, which a small cell can make too sharp for a large ligand. Any other, and NH3, is raised by the layer's spreading pressure times its van der Waals footprint, and if it's volatile by at most its binding. Any attraction in DFT's layers is left out, unless single atoms gather into islands. A gas with a calculated vapour pressure counts as volatile above 1e-4 Pa, a sharp switch that can itself start or stop the growth. Only this cycle's own layers lend their curves, so another cycle on this face may crowd the same fragment differently. A molecule that may lie on top of the layer takes almost no room, so one that evaporates slowly can pile up past a layer. A metal complex's saddle is raised as its reactants are, and any other by the mean of its two sides. There are no hydrogen bonds between unlike species, so NH3 and H2O are hindered too much. In 5678 of our rev-vdW-DF2 calculations of a fragment or a saddle in a layer of another, made after this rule was chosen, the mean rise was 0.52 eV, and 0.80 eV by this rule, whose mean error was 0.50 eV (77% of the rises' mean size). 40% of those layers were of O, CO, Cl or F, and 75% on pure metals. A full layer can jam, since a step's products need their whole size in it, which can give a false lack of growth. Growth can be very sensitive to those sizes: making one residue 7% smaller cut one cycle's a hundredfold, and giving fragments that differ only in H their own sizes, in place of one, moved some onsets by over 200 K, in several functionals alike. The model also assumes that H crowds only H, that bare metal atoms crowd only each other, that a co-reactant's own O, N, halogen, Si, B, Al or Zn species crowd only each other (but for O beside a halide or oxide precursor), and that all the rest crowd each other. In DFT's layers those groups do crowd each other. The assumption stands in for a real layer's defects and for reactions on top of it, so the groups' amounts can add up to more than a real face holds. One further run has a single group."}, "checks_against_measurements": ["This model missed our pass mark against published processes (70% of each outcome right, and temperatures within 50 K, better than guessing their median and 75% in order). So did an earlier version, whose cases guided its changes. It ran at its own doses, on flat faces, and is fitted to no case, but wasn't built blind to any. Growth counted, self-limited or not, at any temperature that the paper tried, unless one foreign solid stayed favoured. The figures are rev-vdW-DF2's. Its new cases are too few for a pass. Of 6 processes that grew the metal, it grew it in 3, but all of those are just old cases with one more dose. In 6 that grew an oxide or a nitride, it grew no metal, but nothing else either. For 7 precursors, its temperatures of decomposition were a mean 219 K from the published ones (42% of the absolute temperature; +162 K with its sign), or 120 K (23%; +40 K) if their carbon can become graphite, against 85 K for guessing their median. Many of the published ones are only upper bounds, and one is disputed. On the old cases, which are no test of the changes, it grew the metal in 19 of the 24 that did (RPBE in 4, and rev-vdW-DF2 in 2 if every adsorbate crowds every other), and wrongly in 3 of the 11 that didn't. It was off by 78 K (16%; +58 K) in 18 lowest reported temperatures of growth, against 47 K for guessing, and by 267 K (50%; +255 K) in 8 of decomposition, or 126 K (24%; +37 K) with graphite, against 86 K. Temperatures outside 50 to 650 °C count as those ends, and without graphite 9 of the 15 precursors didn't decompose below 650 °C. Most of the processes that grew the metal burn the ligands of Ru, Rh or Ir, and none confirms the model's growth from a chloride, or of a silicide or an aluminide.", "The model also missed our pass mark on published processes for Co, Cu, Ni, Pt, W and four nitrides, with no silicide or aluminide among them. They were listed beforehand, but the model was then changed after runs on closely related cycles, and a few weren't calculated. In rev-vdW-DF2 it grew the metal in 13 of 15 that did (7 if every adsorbate crowds every other, and 4 in RPBE), though two of those were only a Cu precursor's own decomposition. The count stayed at 13 until more of nitrogen's steps were added, which made it 14, but that came after these results had been seen, so the gain is no test. It grew the metal in just 2 of 12 more that had been set aside as poorer tests. It grew a conducting nitride in 2 of 10 that did, and only from 450 °C. Of 28 that gave an oxide, another nitride or nothing, it wrongly grew the conductor in 11 (4 with that crowding), and nothing in 14. With O₂ or O₃ as the only co-reactant, all 12 processes of Co, Cu, Ni and W really gave oxides, but it gave the metal in 7. It was off by a mean 122 K (23% of the absolute temperature; +89 K with its sign) in 11 lowest reported temperatures of growth, most of all on the nitrides, against 79 K for guessing their median. In 11 temperatures of decomposition, many only bounds and none on Cu or Ni, it was off by 264 K (51%; +264 K), or 135 K (26%; +84 K) with graphite, against 66 K. Those figures count as 650 °C the 2 that didn't grow below that, and the 7 that didn't decompose (1 with graphite).", "Against the tabulated enthalpies of 26 whole reactions of 12 precursors (halides, carbonyls and RuO₄), for each molecule of precursor, the mean absolute error was 1.57 eV (47% of the mean size) in rev-vdW-DF2, 1.59 (47%) in r²SCAN+rVV10, 1.94 (57%) in optB88-vdW and 1.76 (52%) in RPBE. Every one was too far uphill in every method, so the methods' spread doesn't show this error. VASP repeated three of them in all but RPBE, and was a further 0.05 to 0.36 eV uphill (2% to 13% of the error). In rev-vdW-DF2, 93 differences between them of over 0.3 eV (5.1 on average) were 15% off, and 95% had the right sign. So rev-vdW-DF2 missed our pass mark (0.5 eV and 15%). For 3 that burn two precursors' ligands, the mean absolute error was 5.53 eV (8.9% of the mean size) in rev-vdW-DF2, 4.46 (7.1%) in r²SCAN+rVV10, 5.67 (9.1%) in optB88-vdW and 4.88 (7.8%) in RPBE. So rev-vdW-DF2 missed our pass mark (the same).", "Against 15 barriers of small molecules on Ru, Rh, Ir and NiAl, derived from measurements (three are those of functionals that match molecular beams, one of them RPBE), the mean absolute error was 0.41 eV (46% of the mean size) in rev-vdW-DF2, 0.50 (55%) in r²SCAN+rVV10, 0.35 (39%) in optB88-vdW and 0.16 (18%) in RPBE. On average rev-vdW-DF2 put the 7 from the gas 0.56 eV (77%) too low, the 5 splittings on the surface 0.29 eV (31%) too low and the 3 recombinations 0.28 eV (22%) too high. In rev-vdW-DF2, 29 differences between them of over 0.2 eV (0.87 on average) were 58% off, and 86% had the right sign. So rev-vdW-DF2 missed our pass mark (0.2 eV and 25%, with differences under 50% off and 85% right in sign). RPBE met it. Trends between faces are barely tested. No measured case had a halogen, a precursor or a large ligand, or was on Mo or a silicide.", "Against 9 binding energies of H, O and small molecules on Ru, Rh and Ir, derived from measurements, the mean absolute error was 0.33 eV (29% of the mean size) in rev-vdW-DF2, 0.49 (43%) in r²SCAN+rVV10, 0.33 (29%) in optB88-vdW and 0.29 (25%) in RPBE. In rev-vdW-DF2, all of them were too strong. RPBE's error is mostly that of NH₃ and two alkanes, which it binds too weakly or not at all. In rev-vdW-DF2, 7 differences between them of over 0.2 eV (0.61 on average) were 25% off, and 100% had the right sign. So rev-vdW-DF2 missed our pass mark (0.2 eV and 25%, with differences under 50% off and 85% right in sign). Trends between faces are barely tested. No measured case had a halogen, a precursor or a large ligand, or was on Mo or a compound."], "this_network": {"fragments": 63, "steps": {"with a saddle": 62, "with no saddle on their lowest proposed path": 7, "with an estimated top": 6, "dropped, since a fragment of theirs falls apart by itself": 2}, "layers": 11}, "how_steps_are_given": "Each functional's list is the reaction energy and the barrier (electronic, in eV), and log10 of the rate constant per second at 200, 300 and 400 °C. All are for the bare face, and count from reactants that lie apart, so crowding changes them. A rate is the constant times each reactant's coverage, and a landing's is for one site at its dose's pressure. The bonds and the prefactor are rev-vdW-DF2's, and the prefactor goes with the electronic barrier at 300 °C. The lists of fastest steps rank only scissions, chosen transfers and desorption, and not additions or most other reverse steps, which may be faster.", "cycle": {"simulation": "rev-vdW-DF2's at 400 °C", "outcome": "no growth of MoSi2", "route": "A closed route for one unit of film, which doesn't run at any useful rate. It's pieced together from the commonest steps in any of that simulation's cycles, with a preference for taking up a co-reactant and for ordinary by-products.", "net": {"reaction": "Mo(PF3)6(g) + 8/3 SiH3Cl(g) → MoSi2(s) + 2/3 SiCl4(g) + 6 PF3(g) + 4 H2(g)", "electronic energy, and free energy at 200, 300 and 400 °C with each gas at 1 bar, in eV": {"rev-vdW-DF2": [1.15, -4.14, -5.12, -6.1], "r²SCAN+rVV10": [2.42, -2.87, -3.86, -4.83], "optB88-vdW": [1.71, -3.59, -4.57, -5.55], "RPBE": [0.43, -4.86, -5.84, -6.82]}, "agreement": "The functionals agree on the sign at 300 °C, where they differ by up to 1.98 eV, or 41% of its mean size.", "by_other_methods": {"about": "Enthalpy at 298 K, partly from measurement. The gases and the solid's free atoms are in each method, in Gaussians, with rev-vdW-DF2's vibrations. The atoms condense by their elements' measured enthalpies of sublimation (CRC Handbook, 2000), and a compound forms from its elements in rev-vdW-DF2. It has no spin–orbit coupling, whose lowering of a heavy atom would put deposition further downhill. No rate or simulation uses it. Against the tabulated enthalpies of 12 reductions of gaseous halides and oxides by H₂, the mean absolute error was 0.46 eV (20% of the mean size) in ωB97M-V, 0.55 (23%) in ωB97M(2) and 0.35 (15%) in CCSD(T). So ωB97M-V missed our pass mark (0.5 eV and 15%). On the 26 reactions by which the slabs' methods were checked, the mean absolute error was 0.72 eV (21% of the mean size) in ωB97M-V, 0.85 (25%) in ωB97M(2) and 0.32 (9.4%) in CCSD(T). On the 3 that burn ligands, the mean absolute error was 1.68 eV (2.7% of the mean size) in ωB97M-V, 1.68 (2.7%) in ωB97M(2) and 0.32 (2.1%) in CCSD(T) (on the 1 that gave a value). No scored case had Rh or Ir.", "enthalpy_at_25_°C_eV": {"ωB97M-V": 0.4, "ωB97M(2)": 1.11}}}, "doses": [{"dose": "Mo(PF3)6", "sum": "Mo(PF3)6(g) + 2 Si* → MoSi2(s) + 6 PF3(g)", "steps": [{"step": "Mo(PF3)6(g) → Mo(PF3)6*", "rev-vdW-DF2": [-0.57, 0.0, 3.5, 3.4, 2.9], "r²SCAN+rVV10": [-0.77, 0.0, 3.5, 3.5, 3.4], "optB88-vdW": [-0.79, 0.0, 3.5, 3.5, 3.4], "RPBE": [0.43, 0.43, -6.4, -5.4, -4.6]}, {"step": "Mo(PF3)6* → Mo(PF3)5* + PF3*", "note": "Its top isn't a converged saddle, but is held where a learned potential's was.", "rev-vdW-DF2": [-1.54, 1.24, 0.4, 2.6, 4.2], "r²SCAN+rVV10": [-1.57, 1.41, -1.4, 1.1, 2.9], "optB88-vdW": [-1.5, 1.15, 1.3, 3.4, 4.9], "RPBE": [-0.16, 1.6, -3.4, -0.5, 1.5], "log10_prefactor": 13.5}, {"step": "Mo(PF3)5* → Mo(PF3)4* + PF3*", "note": "Its top isn't a converged saddle, but is held where a learned potential's was.", "rev-vdW-DF2": [-2.15, 0.1, 11.7, 11.8, 11.9], "r²SCAN+rVV10": [-2.23, 0.22, 10.3, 10.7, 10.9], "optB88-vdW": [-1.95, 0.16, 11.0, 11.3, 11.4], "RPBE": [-1.95, 0.47, 7.7, 8.5, 9.1], "log10_prefactor": 12.6}, {"step": "Mo(PF3)4* → Mo(PF3)3* + PF3*", "note": "Its lowest proposed path had no saddle. Any further barrier is the height of a pose on that path over the lowest one.", "rev-vdW-DF2": [-1.22, 0.32, 10.5, 11.2, 11.6], "r²SCAN+rVV10": [-1.09, 0.37, 10.0, 10.7, 11.2], "optB88-vdW": [-1.18, 0.33, 10.4, 11.0, 11.5], "RPBE": [-1.37, 0.43, 9.2, 10.1, 10.7], "log10_prefactor": 13.9}, {"step": "Mo(PF3)3* → Mo(PF3)2* + PF3*", "note": "Its lowest proposed path only rose, with no saddle, so the barrier is a lower bound for that path.", "rev-vdW-DF2": [0.14, 0.14, 11.5, 11.7, 11.8], "r²SCAN+rVV10": [0.24, 0.24, 10.9, 11.5, 11.7], "optB88-vdW": [0.12, 0.13, 11.3, 11.5, 11.7], "RPBE": [-0.04, 0.03, 12.4, 12.5, 12.5], "log10_prefactor": 13.0}, {"step": "Mo(PF3)2* → Mo(PF3)* + PF3*", "note": "Its lowest proposed path had no saddle. Any further barrier is the height of a pose on that path over the lowest one.", "rev-vdW-DF2": [-0.29, 0.13, 11.9, 12.2, 12.4], "r²SCAN+rVV10": [-0.28, 0.15, 11.7, 12.0, 12.3], "optB88-vdW": [-0.21, 0.17, 11.5, 11.9, 12.2], "RPBE": [-0.21, 0.08, 12.4, 12.7, 12.8], "log10_prefactor": 13.3}, {"step": "Mo(PF3)* → Mo* + PF3*", "rev-vdW-DF2": [0.06, 0.19, 10.5, 10.9, 11.1], "r²SCAN+rVV10": [0.13, 0.18, 10.6, 11.0, 11.2], "optB88-vdW": [0.05, 0.18, 10.6, 10.9, 11.2], "RPBE": [-0.02, 0.07, 11.8, 11.9, 12.0], "bonds_at_the_saddle": "Mo–F 3.83 Å", "log10_prefactor": 12.5}, {"step": "PF3* → PF3(g)", "times": "6", "rev-vdW-DF2": [1.75, 1.75, -1.3, 1.8, 3.9], "r²SCAN+rVV10": [2.0, 2.0, -3.9, -0.4, 2.1], "optB88-vdW": [1.74, 1.74, -1.1, 1.9, 4.0], "RPBE": [1.16, 1.16, 5.1, 7.0, 8.4], "log10_prefactor": 17.2}, {"step": "Mo* → Mo(s)", "reaction_energy_eV": {"rev-vdW-DF2": -1.89, "r²SCAN+rVV10": -2.04, "optB88-vdW": -1.8, "RPBE": -1.8}}, {"step": "5/3 Mo(s) + Si* → 1/3 Mo5Si3(s)", "times": "3/5", "reaction_energy_eV": {"rev-vdW-DF2": -0.68, "r²SCAN+rVV10": -0.79, "optB88-vdW": -0.56, "RPBE": -0.77}}, {"step": "1/7 Mo5Si3(s) + Si* → 5/7 MoSi2(s)", "times": "7/5", "reaction_energy_eV": {"rev-vdW-DF2": -0.23, "r²SCAN+rVV10": -0.28, "optB88-vdW": -0.11, "RPBE": -0.3}}]}, {"dose": "SiH3Cl", "sum": "8/3 SiH3Cl(g) → 2/3 SiCl4(g) + 4 H2(g) + 2 Si*", "steps": [{"step": "SiH3Cl(g) → SiH3Cl*", "times": "8/3", "rev-vdW-DF2": [-1.61, 0.0, 5.0, 5.0, 4.9], "r²SCAN+rVV10": [-1.63, 0.0, 5.0, 5.0, 4.9], "optB88-vdW": [-1.52, 0.0, 5.0, 5.0, 4.9], "RPBE": [-0.71, 0.0, 5.0, 5.0, 4.9]}, {"step": "SiH3Cl* → SiH2Cl* + H*, with no saddle by assumption", "times": "8/3", "note": "Many starts of SiH3Cl* fell apart as they relaxed on the learned potential PET-MAD, so the simulation lets it split and rejoin with no saddle, beside any path that has one. DFT didn't test that.", "reaction_energy_eV": {"rev-vdW-DF2": 0.14, "r²SCAN+rVV10": 0.14, "optB88-vdW": 0.14, "RPBE": 0.02}}, {"step": "SiH2Cl* → SiHCl* + H*", "times": "8/3", "rev-vdW-DF2": [-0.11, 0.24, 10.9, 11.3, 11.5], "r²SCAN+rVV10": [-0.18, 0.23, 10.9, 11.3, 11.6], "optB88-vdW": [-0.06, 0.27, 10.6, 11.0, 11.3], "RPBE": [-0.09, 0.32, 10.1, 10.6, 11.0], "bonds_at_the_saddle": "Si–H 2.83 Å", "log10_prefactor": 13.4}, {"step": "SiHCl* → SiCl* + H*", "times": "8/3", "note": "Its lowest proposed path had no saddle. Any further barrier is the height of a pose on that path over the lowest one.", "rev-vdW-DF2": [0.07, 0.07, 13.0, 13.1, 13.1], "r²SCAN+rVV10": [0.12, 0.12, 12.8, 13.0, 13.1], "optB88-vdW": [0.05, 0.05, 13.0, 13.1, 13.1], "RPBE": [0.07, 0.07, 13.0, 13.1, 13.1], "log10_prefactor": 13.7}, {"step": "SiCl* → Cl* + Si*", "times": "2", "rev-vdW-DF2": [-0.42, 0.04, 11.9, 12.0, 12.0], "r²SCAN+rVV10": [-0.35, 0.18, 10.4, 10.7, 11.0], "optB88-vdW": [-0.45, 0.02, 12.1, 12.1, 12.2], "RPBE": [-0.19, 0.29, 9.3, 9.8, 10.2], "bonds_at_the_saddle": "Si–Cl 2.66 Å", "log10_prefactor": 12.3}, {"step": "SiCl* + Cl* → SiCl2*", "times": "2/3", "rev-vdW-DF2": [0.3, 0.42, 7.6, 8.4, 9.0], "r²SCAN+rVV10": [0.27, 0.44, 7.5, 8.3, 8.9], "optB88-vdW": [0.32, 0.44, 7.5, 8.3, 8.8], "RPBE": [0.35, 0.5, 6.8, 7.7, 8.4], "bonds_at_the_saddle": "Cl–Si 2.73 Å", "log10_prefactor": 12.2}, {"step": "SiCl2* + Cl* → SiCl3*", "times": "2/3", "rev-vdW-DF2": [0.19, 0.24, 10.2, 10.6, 10.9], "r²SCAN+rVV10": [0.36, 0.37, 8.8, 9.5, 10.0], "optB88-vdW": [0.2, 0.2, 10.5, 10.9, 11.2], "RPBE": [0.32, 0.32, 9.3, 10.0, 10.4], "bonds_at_the_saddle": "Si–Cl 2.83 Å", "log10_prefactor": 12.7}, {"step": "SiCl3* + Cl* → SiCl4*", "times": "2/3", "rev-vdW-DF2": [0.46, 0.75, 4.3, 5.7, 6.7], "r²SCAN+rVV10": [0.47, 0.72, 4.6, 5.9, 6.9], "optB88-vdW": [0.45, 0.73, 4.5, 5.9, 6.9], "RPBE": [0.51, 0.75, 4.3, 5.7, 6.7], "bonds_at_the_saddle": "Si–Cl 4.05 Å", "log10_prefactor": 12.3}, {"step": "SiCl4* → SiCl4(g)", "times": "2/3", "rev-vdW-DF2": [1.82, 1.82, -3.1, 0.2, 2.4], "r²SCAN+rVV10": [1.62, 1.62, -0.9, 1.9, 3.9], "optB88-vdW": [1.85, 1.85, -3.3, -0.1, 2.2], "RPBE": [0.37, 0.37, 12.5, 13.0, 13.1], "log10_prefactor": 16.2}, {"step": "2 H* → H2*", "times": "4", "rev-vdW-DF2": [-0.14, 0.15, 11.0, 11.3, 11.5], "r²SCAN+rVV10": [-0.21, 0.1, 11.5, 11.7, 11.8], "optB88-vdW": [-0.1, 0.22, 10.3, 10.7, 11.0], "RPBE": [-0.2, 0.11, 11.4, 11.6, 11.8], "bonds_at_the_saddle": "H–H 1.38 Å", "log10_prefactor": 12.6}, {"step": "H2* → H2(g)", "times": "4", "rev-vdW-DF2": [0.61, 0.61, 8.6, 9.6, 10.3], "r²SCAN+rVV10": [0.69, 0.69, 7.7, 8.9, 9.7], "optB88-vdW": [0.55, 0.55, 9.3, 10.1, 10.7], "RPBE": [0.38, 0.38, 11.1, 11.6, 12.0], "log10_prefactor": 15.0}]}]}, "competing_reactions": {"fastest_steps_of_each_reactant_and_ligand": {"Mo(PF3)6*": [{"step": "Mo(PF3)6* → Mo(PF3)6(g)", "rev-vdW-DF2": [0.57, 0.57, 12.3, 13.1, 13.1], "r²SCAN+rVV10": [0.77, 0.77, 10.1, 11.3, 12.2], "optB88-vdW": [0.79, 0.79, 9.9, 11.1, 12.0], "RPBE": [-0.43, 0.0, 13.0, 13.1, 13.1], "log10_prefactor": 18.1}, {"step": "Mo(PF3)6* → Mo(PF3)5* + PF3*", "values": "as above"}], "SiH3Cl*": [{"step": "SiH3Cl* → SiH2Cl* + H*, with no saddle by assumption", "values": "as above"}, {"step": "SiH3Cl* → SiH2Cl* + H*", "rev-vdW-DF2": [0.14, 0.18, 11.9, 12.1, 12.2], "r²SCAN+rVV10": [0.14, 0.14, 12.5, 12.7, 12.8], "optB88-vdW": [0.14, 0.23, 11.3, 11.6, 11.8], "RPBE": [0.02, 0.11, 12.5, 12.6, 12.7], "bonds_at_the_saddle": "Si–H 2.37 Å", "log10_prefactor": 13.6}, {"step": "SiH3Cl* → SiH3* + Cl*", "rev-vdW-DF2": [-0.11, 0.12, 11.6, 11.8, 11.9], "r²SCAN+rVV10": [-0.1, 0.13, 11.4, 11.6, 11.8], "optB88-vdW": [-0.15, 0.12, 11.6, 11.8, 11.9], "RPBE": [-0.18, 0.13, 11.4, 11.6, 11.8], "bonds_at_the_saddle": "Si–Cl 2.78 Å", "log10_prefactor": 12.8}, {"step": "SiH3Cl* → SiH3Cl(g)", "rev-vdW-DF2": [1.61, 1.61, -0.3, 2.6, 4.6], "r²SCAN+rVV10": [1.63, 1.63, -0.6, 2.4, 4.4], "optB88-vdW": [1.52, 1.52, 0.6, 3.3, 5.2], "RPBE": [0.71, 0.71, 9.3, 10.5, 11.3], "log10_prefactor": 16.7}], "PF3*": [{"step": "PF3* → PF2* + F*", "rev-vdW-DF2": [0.25, 0.76, 4.6, 6.0, 6.9], "r²SCAN+rVV10": [0.36, 0.87, 3.4, 5.0, 6.1], "optB88-vdW": [0.22, 0.76, 4.6, 6.0, 6.9], "RPBE": [0.31, 0.87, 3.5, 5.0, 6.2], "bonds_at_the_saddle": "P–F 2.05 Å", "log10_prefactor": 12.7}, {"step": "PF3* → PF3(g)", "values": "as above"}]}, "the_precursor_alone": {"about": "One dose and purge of the precursor on the clean face at 400 °C, in rev-vdW-DF2's simulation.", "gases_given_off_less_taken_up_per_nm2": {}, "left_on_each_nm2": {"Si*": 1.1}}, "by_thermodynamics": {"about": "Each reactant's most favourable overall reaction by itself or with the film, whatever its rate, among the calculated solids and this network's gases, by rev-vdW-DF2's free energy at 300 °C.", "Mo(PF3)6": {"reaction": "9/4 MoSi2(s) + Mo(PF3)6(g) → 11/4 MoP2(s) + 1/2 MoP(s) + 9/2 SiF4(g)", "electronic energy, and free energy at 200, 300 and 400 °C with each gas at 1 bar, in eV": {"rev-vdW-DF2": [-14.17, -16.69, -17.16, -17.63], "r²SCAN+rVV10": [-14.27, -16.79, -17.26, -17.73], "optB88-vdW": [-14.75, -17.27, -17.74, -18.21], "RPBE": [-13.53, -16.05, -16.52, -16.99]}, "agreement": "The functionals agree on the sign at 300 °C, where they differ by up to 1.22 eV, or 7% of its mean size."}, "SiH3Cl": {"reaction": "SiH3Cl(g) → 3/4 Si(s) + 1/4 SiCl4(g) + 3/2 H2(g)", "electronic energy, and free energy at 200, 300 and 400 °C with each gas at 1 bar, in eV": {"rev-vdW-DF2": [-0.21, -0.53, -0.59, -0.65], "r²SCAN+rVV10": [-0.18, -0.5, -0.56, -0.62], "optB88-vdW": [-0.17, -0.5, -0.56, -0.62], "RPBE": [-0.01, -0.33, -0.39, -0.45]}, "agreement": "The functionals agree on the sign at 300 °C, where they differ by up to 0.20 eV, or 38% of its mean size."}}, "decomposition_in_the_gas": {"method": "Single points in Gaussian bases in our DFT code, on PBE0-D3(BJ) structures, for the single steps that a search with the learned potential OrbMol-v2 found likeliest. Saddles have transition-state theory's rates, and bonds that break without one a ceiling, from rejoining at every collision. The rates are for 10 Pa of the vapour in 100 Pa of N2, and are forward ones alone, so less is lost where the products rejoin. Surfaces, chains and routes of several steps aren't counted, and can be far faster. Against 5 measured rates of silanes' and aluminium alkyls' eliminations at high pressure, the rates were off by a mean factor of 18.1 in ωB97M-V, 19.8 in PBE0-D3(BJ) and 86.0 in r²SCAN-D4. As free-energy barriers, in ωB97M-V, 8 differences between them of over 0.2 eV (0.68 on average) were 29% off, and 100% had the right sign. So ωB97M-V missed our pass mark (tenfold, with differences under 50% off and 85% right in sign). No transition metal's rate was checked, nor the slowing at low pressure. These rates aren't in the simulation.", "Mo(PF3)6": {"fastest_at_400_°C": "Mo(PF3)6 → Mo(PF3)5 + PF3", "log10 of a ceiling on the calculated channels' forward rate per second at 200, 300 and 400 °C": {"ωB97M-V": [0.9, 4.5, 6.5], "PBE0-D3(BJ)": [0.1, 3.7, 6.2], "r²SCAN-D4": [0.7, 4.3, 6.5], "ωB97M(2)": [-0.1, 3.6, 6.1]}}, "SiH3Cl": {"fastest_at_400_°C": "SiH3Cl → SiHCl + H2", "log10 of the calculated channels' forward rate per second at 200, 300 and 400 °C": {"ωB97M-V": [-16.1, -11.2, -7.7], "PBE0-D3(BJ)": [-14.9, -10.2, -6.9], "r²SCAN-D4": [-14.4, -9.8, -6.6], "ωB97M(2)": [-17.2, -12.1, -8.5], "CCSD(T)": [-16.5, -11.5, -8.0]}}}}, "simulated_growth": {"about": "Simulated every 25 °C. Growth is the metal's atoms a nm² in the last cycle, and counts from 0.15. It's unlimited, as in chemical vapour deposition, if it's over 30 or if a dose of the precursor by itself still deposits over a quarter as much after 200 to 1,900 s of it, on the shared steps, which lack any traps or routes that this cycle's add. That deposit may then still be changing, by tenfold or more. What one reactant deposits otherwise is named at about that share, and etching is a net loss of the metal. Such rates assume an endless supply of gas. Self-limited growth needn't be saturated, since the cycle may clear the residues that stop a reactant by itself. A window is where growth is self-limited, the metal's share of the deposit is within 9 at.% of the film's, the precursor doesn't go on depositing with its residues, and no foreign solid is named. One is named only if it's favoured at the end of every dose (in unlimited growth, of the precursor's), among the elements and the incomplete set of compounds, nearly all binary, that were calculated. The face also has to hold over one atom a nm² of each of its foreign elements, even if only in whole ligands, so a solid may be favoured within a window too. Of several, the one that gains most for each of its atoms is named, though another may be more stable. All four functionals put every checked deposition from a halide, a carbonyl or RuO4 too far uphill, by about half of its enthalpy's mean size, so a lack of growth, or etching, may be false even where they agree.", "rev-vdW-DF2": {"outcomes": {"50 to 650 °C": "no growth of MoSi2"}, "°C": [100, 150, 200, 250, 300, 350, 400], "Mo in a cycle": [0, 0, 0, 0, 0, 0, 0], "Si in a cycle": [0, 0, 0, 0, 0, 0, 0], "Mo from the precursor alone": [0, 0, 0, 0, 0, 0, 0], "at_400_°C_where_the_cycles_give_no_growth": {"left_on_each_nm2": {"Si*": 16}, "most_limiting_step": "Mo(PF3)6* → Mo(PF3)5* + PF3*, in the dose and purge of Mo(PF3)6. Its barrier on the bare face is 1.24 eV. Made ten times faster both ways, it raises the growth a few cycles later from 2.6e-05 to 0.00026, the most of 23 tried that pile up no residue. Over the last 20 of 200 more cycles the mean growth is 0.00022 with that haste, and 2.5e-05 without."}}, "r²SCAN+rVV10": {"outcomes": {"50 to 650 °C": "no growth of MoSi2"}, "°C": [100, 150, 200, 250, 300, 350, 400], "Mo in a cycle": [0, 0, 0, 0, 0, 0, 0], "Si in a cycle": [0, 0, 0, 0, 0, 0, 0], "Mo from the precursor alone": [0, 0, 0, 0, 0, 0, 0], "at_400_°C_where_the_cycles_give_no_growth": {"left_on_each_nm2": {"Si*": 16}, "most_limiting_step": "Mo(PF3)6* → Mo(PF3)5* + PF3*, in the dose and purge of Mo(PF3)6. Its barrier on the bare face is 1.41 eV. Made ten times faster both ways, it raises the growth a few cycles later from 4.7e-05 to 0.00046, the most of 22 tried that pile up no residue. Over the last 20 of 200 more cycles the mean growth is 0.00036 with that haste, and 4.6e-05 without."}}, "optB88-vdW": {"outcomes": {"50 to 525 °C": "no growth of MoSi2", "550 to 650 °C": "no growth of MoSi2, with solid SiP favoured"}, "°C": [100, 150, 200, 250, 300, 350, 400], "Mo in a cycle": [0, 0, 0, 0, 0, 0, 0], "Si in a cycle": [0, 0, 0, 0, 0, 0, 0], "Mo from the precursor alone": [0, 0, 0, 0, 0, 0, 0], "at_400_°C_where_the_cycles_give_no_growth": {"left_on_each_nm2": {"Si*": 16, "P*": 0.9}, "most_limiting_step": "The face is still slowly filling with P, of which the doses remove less than they bring."}}, "RPBE": {"outcomes": {"50 to 650 °C": "no growth of MoSi2"}, "°C": [100, 150, 200, 250, 300, 350, 400], "Mo in a cycle": [0, 0, 0, 0, 0, 0, 0], "Si in a cycle": [0, 0, 0, 0, 0, 0, 0], "Mo from the precursor alone": [0, 0, 0, 0, 0, 0, 0], "at_400_°C_where_the_cycles_give_no_growth": {"left_on_each_nm2": {"Si*": 14}}}, "rev-vdW-DF2, if every adsorbate crowds every other": {"50 to 650 °C": "no growth of MoSi2"}, "rev-vdW-DF2, if a metal atom can join or leave the film with one halogen, as at a kink": {"50 to 650 °C": "no growth of MoSi2"}}, "one_simulated_cycle": {"about": "Cycle 100 of rev-vdW-DF2's simulation at 400 °C, on each nm². Only the largest amounts are given.", "doses": [{"dose": "Mo(PF3)6", "gases_given_off_less_taken_up": {}, "left_after_its_purge": {"Si*": 16}, "change_in_solids": {}}, {"dose": "SiH3Cl", "gases_given_off_less_taken_up": {}, "left_after_its_purge": {"Si*": 16}, "change_in_solids": {}}]}, "simulated_window_up_to_400_°C": {"rev-vdW-DF2": "none", "r²SCAN+rVV10": "none", "optB88-vdW": "none", "RPBE": "none", "agreement": "No functional has one.", "rev-vdW-DF2, if every adsorbate crowds every other": "none", "rev-vdW-DF2, if a metal atom can join or leave the film with one halogen, as at a kink": "none"}}